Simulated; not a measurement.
{"formula": "Y2MgPtO6", "space_group": "P2_1/c", "property": "Seebeck coefficient against doping and temperature", "of": {"carriers": "holes"}, "method": {"name": "Boltzmann equation at a constant relaxation time, on r²SCAN's bands with spin–orbit coupling", "program": "The DFT code and BoltzTraP2 26.3.1", "known_error": "In our only tests with gaps over 1 eV in r²SCAN, on three oxides and TiCoSb, whose gaps reach 2.2 eV, it fell short of all 14 measured coefficients, typically by a third."}, "notes": ["BoltzTraP2 interpolated the bands from 85 k-points that symmetry leaves distinct, and misses further points near the edges by about 1 meV.", "Each mass is that of one parabolic band with as many holes and the same conductivity or Seebeck coefficient.", "The values without an axis are for grains of all orientations side by side. In so low a symmetry the axes are the conductivity's principal ones, which are found anew at each doping and temperature.", "While one sign of carrier conducts, the coefficient depends on how the relaxation time changes with energy, and not on its length. The second set of values has scattering in proportion to the density of states, which in doped crystals missed measurements by more, nearly always falling short, and sometimes had the wrong sign.", "The highest power factor is sought among the dopings of 10¹⁷ to 10²¹ per cm³ that give the coefficient the carriers' own sign, and leave the Fermi level within 0.5 eV of the gap.", "Doping only moves the Fermi level in the static crystal's bands, which is crude at 10²¹ per cm³. Phonon drag and polarons are left out, and whether the crystal can be so doped or so heated isn't calculated.", "The remaining notes are on the crystal's structure and ground state.", "In our tests on compounds of Rh, Ir, Pd, Pt or Au with oxygen or a halogen, the gap in r²SCAN was typically 30 to 50% narrower than HSE06's, which may itself be too wide."], "values": {"net_doping_per_cm3": [1e+18, 1e+19, 1e+20, 1e+21], "seebeck_coefficient_microvolt_per_K": {"300 K": [606, 408, 220, 86], "600 K": [718, 520, 325, 148], "900 K": [773, 575, 378, 186]}, "seebeck_coefficient_with_scattering_by_density_of_states_microvolt_per_K": {"300 K": [537, 340, 152, -7], "600 K": [639, 441, 245, 62], "900 K": [703, 504, 307, 117]}, "seebeck_coefficient_by_axis_microvolt_per_K": {"best conducting": {"300 K": [602, 405, 215, 89], "600 K": [718, 520, 325, 148], "900 K": [772, 574, 376, 185]}, "second": {"300 K": [605, 408, 219, 72], "600 K": [710, 512, 316, 139], "900 K": [769, 571, 374, 185]}, "third": {"300 K": [612, 415, 227, 98], "600 K": [729, 531, 336, 157], "900 K": [779, 581, 383, 191]}}, "conductivity_over_relaxation_time_1e18_per_ohm_m_s": {"300 K": [0.011, 0.11, 1.0, 6.9], "600 K": [0.0062, 0.061, 0.6, 4.6], "900 K": [0.0039, 0.039, 0.38, 3.2]}, "conductivity_over_relaxation_time_by_axis_1e18_per_ohm_m_s": {"best conducting": {"300 K": [0.012, 0.12, 1.1, 7.5], "600 K": [0.0067, 0.067, 0.65, 5.0], "900 K": [0.0042, 0.042, 0.41, 3.5]}, "second": {"300 K": [0.012, 0.12, 1.1, 7.2], "600 K": [0.0065, 0.065, 0.62, 4.6], "900 K": [0.004, 0.04, 0.39, 3.2]}, "third": {"300 K": [0.0084, 0.084, 0.81, 5.9], "600 K": [0.0053, 0.053, 0.52, 4.1], "900 K": [0.0035, 0.035, 0.34, 3.0]}}, "fermi_level_below_the_valence_band_top_eV": {"300 K": [-0.12, -0.06, 0.01, 0.11], "600 K": [-0.31, -0.19, -0.07, 0.06], "900 K": [-0.54, -0.36, -0.18, 0.01]}, "conductivity_mass_in_electron_masses": {"300 K": [2.7, 2.7, 2.8, 4.1], "600 K": [4.6, 4.6, 4.7, 6.2], "900 K": [7.3, 7.3, 7.4, 8.7]}, "seebeck_mass_in_electron_masses": {"300 K": [2.4, 2.4, 2.4, 3.0], "600 K": [2.9, 2.9, 2.9, 3.0], "900 K": [2.9, 2.9, 2.9, 2.8]}, "highest_power_factor_over_relaxation_time_1e10_W_per_m_K2_s": {"300 K": 5.7, "600 K": 10, "900 K": 11}, "doping_at_that_power_factor_per_cm3": {"300 K": 3e+20, "600 K": 7e+20, "900 K": 1e+21}, "seebeck_coefficient_at_that_power_factor_microvolt_per_K": {"300 K": 136, "600 K": 177, "900 K": 190}, "gap_of_these_bands_eV": 2.56}, "structure": {"cell": {"a": 5.308, "b": 5.665, "c": 9.271, "beta": 124.46}, "sites": [["Y", "4e", 0.271, 0.0727, 0.7496], ["Mg", "2a", 0, 0, 0], ["Pt", "2d", 0.5, 0, 0.5], ["O", "4e", 0.1326, 0.0463, 0.2525], ["O", "4e", 0.2491, 0.6936, 0.0591], ["O", "4e", 0.3749, 0.1969, 0.06]], "relaxed_in": "r²SCAN", "starting_structure": "a guess, made by putting other elements into another crystal's structure, and relaxing or resizing it with learned potentials"}, "ground_state": {"method": "r²SCAN", "program": "dft", "energy_above_hull_meV_per_atom": 20, "magnetic_order": "none"}, "notes_on_the_results": {"notes": ["The bands have a gap of 2.56 eV, against a gap of 2.65 eV without spin–orbit coupling.", "Within 0.3 eV of their top, the valence bands have maxima at the zone-boundary point k = (0.5, 0.5, −0.5) (one valley), at Γ (one valley, 0.12 eV lower), at the zone-boundary point k = (0.5, 0, 0) (one valley, 0.12 eV lower) and at the zone-boundary point k = (0.5, 0.5, −0.5) (one valley, 0.19 eV lower). Here k is in the reciprocal axes of the conventional cell. Valleys with a barrier of under 15 meV between them count as one."]}, "run_times": {"this_property": ["r²SCAN+SOC single point with band energies, 2 runs (20 atoms, 48 k-points): 19 s (bands at 50 k-points) and 37 s (bands at 55 k-points) on 16 vCPUs.", "BoltzTraP2, band interpolation and Boltzmann transport (20 atoms, 10 bands, 85 irreducible k-points): 5 s on 4 vCPUs (AMD EPYC).", "BoltzTraP2, band interpolation and search for valleys (20 atoms, 10 bands, 85 irreducible k-points): 3 s on 4 vCPUs (AMD EPYC).", "Together these used 15 vCPU-minutes."]}}